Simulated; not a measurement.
{"formula": "NaAg2F3", "space_group": "Pmmn", "property": "effective masses", "method": {"name": "r²SCAN without spin–orbit coupling or phonons, as the bare bands' conductivity masses, averaged over each edge's carriers at 300 K", "program": "The DFT code and BoltzTraP2 26.3.1"}, "notes": ["A carrier's mass is the harmonic mean over directions.", "The distance to the next band is the least at one k-point, among the states within 0.1 eV of the edge.", "Coordinates of k are in the reciprocal axes of the conventional cell.", "The remaining notes are on the crystal's structure and ground state.", "r²SCAN puts Cu's and Ag's filled d levels too high, so such a compound's gap is typically 1 to 2 eV too narrow, and can close."], "caution": "Some of these results are doubtful; see the notes after them.", "values": {"electron_mass_mₑ": 0.52, "electron_masses_by_direction_mₑ": {"along c": 0.47, "along b": 0.54, "along a": 0.58}, "electron_density_of_states_mass_mₑ": 0.52, "effective_density_of_conduction_states_at_300_K_per_cm3": 9.4e+18, "conduction_bottom_at": "Γ", "distance_to_the_next_conduction_band_eV": 1.1, "hole_mass_mₑ": 2.6, "hole_masses_by_direction_mₑ": {"along c": 1.1, "along a": 5.4, "along b": 18}, "hole_density_of_states_mass_mₑ": 7.3, "effective_density_of_valence_states_at_300_K_per_cm3": 4.9e+20, "valence_top_at": "near k = (0.46, 0.01, 0.5)", "distance_to_the_next_valence_band_eV": 0.0}, "structure": {"origin_choice": 2, "cell": {"a": 3.239, "b": 10.715, "c": 4.731}, "sites": [["Na", "2a", 0.25, 0.25, 0.1863], ["Ag", "4e", 0.25, 0.5746, 0.3106], ["F", "2a", 0.25, 0.25, 0.6855], ["F", "4e", 0.25, 0.6029, 0.8154]], "relaxed_in": "r²SCAN", "starting_structure": "a calculated one from the Alexandria database"}, "ground_state": {"method": "r²SCAN", "program": "dft", "energy_above_hull_meV_per_atom": 10, "magnetic_order": "none"}, "notes_on_the_results": {"notes": ["The gap of these bands, 0.81 eV, is well under HSE06's with spin–orbit coupling, 2.11, so their edges may be other states than the real ones, or have other shapes."], "on_the_method": {"known_error": "These bands' gap is far from HSE06's, which our tests don't cover, and a light band's mass can then be off by a factor of two or more."}}, "run_times": {"this_property": ["r²SCAN single point with band energies, 3 runs (12 atoms, 140 k-points): from 12 s (bands at 1 k-point) to 21 s (bands at 70 k-points) on 4 vCPUs (Intel Xeon), summing to 46 s.", "r²SCAN single point with band energies, 4 runs (12 atoms, 140 k-points): from 6 s to 23 s (both of those: bands at 320 k-points) on 16 vCPUs, summing to 59 s.", "BoltzTraP2, band interpolation and Boltzmann transport (12 atoms, 7 bands, 564 irreducible k-points): 23 s on 4 vCPUs (AMD EPYC).", "Together these used 20 vCPU-minutes."]}}